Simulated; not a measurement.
{"formula": "AgScTe2", "space_group": "P-3m1", "property": "Seebeck coefficient against doping and temperature", "of": {"carriers": "electrons"}, "method": {"name": "Boltzmann equation at a constant relaxation time, on HSE06's bands with spin–orbit coupling, as our own script fitted them to its levels and r²SCAN's", "program": "The DFT code and BoltzTraP2 26.3.1", "known_error": "In our tests on 16 doped crystals with gaps under 1 eV in r²SCAN, it missed 66 measured coefficients by 20 μV/K in the median, and nine in ten by under 70."}, "notes": ["BoltzTraP2 interpolated the bands from 239 k-points that symmetry leaves distinct, and misses further points near the edges by about 2 meV.", "The undoped values hang on the gap, and the coefficient above all on the assumption that electrons and holes have the same relaxation time. At 300 K they hold only for a perfect crystal, since a real one's defects can outnumber so few carriers. At 300 K the coefficient can be tens of μV/K off, since the sums count no state over 18 kT from the Fermi level.", "Each mass is that of one parabolic band with as many electrons and the same conductivity or Seebeck coefficient. Those are of the electrons alone, and count the undoped crystal's own among them.", "The values without an axis are for grains of all orientations side by side.", "While one sign of carrier conducts, the coefficient depends on how the relaxation time changes with energy, and not on its length. The second set of values has scattering in proportion to the density of states, which in doped crystals missed measurements by more, nearly always falling short, and sometimes had the wrong sign.", "Doping only moves the Fermi level in the static crystal's bands, which is crude at 10²¹ per cm³. Phonon drag and polarons are left out, and whether the crystal can be so doped or so heated isn't calculated.", "The remaining notes are on the crystal's structure and ground state.", "r²SCAN+rVV10 puts Cu's and Ag's filled d levels too high, so such a compound's gap is typically 0.6 to 1.1 eV too narrow, and can close.", "With spin–orbit coupling a gap in r²SCAN+rVV10 is usually too narrow, so it needn't be nearer the real one than the gap without."], "caution": "Some of these results are doubtful; see the notes after them.", "structure": {"cell": {"a": 4.185, "c": 6.857}, "sites": [["Ag", "1a", 0, 0, 0], ["Sc", "1b", 0, 0, 0.5], ["Te", "2d", "1/3", "2/3", 0.2563]], "relaxed_in": "r²SCAN+rVV10", "starting_structure": "a calculated one from the Alexandria database"}, "values": {"net_doping_per_cm3": [1e+18, 1e+19, 1e+20, 1e+21], "seebeck_coefficient_microvolt_per_K": {"300 K": [-548, -351, -170, -56], "600 K": [-493, -452, -262, -107], "900 K": [27, -380, -318, -146]}, "seebeck_coefficient_with_scattering_by_density_of_states_microvolt_per_K": {"300 K": [-487, -292, -118, -24], "600 K": [253, -354, -196, -56], "900 K": [299, 198, -225, -91]}, "seebeck_coefficient_by_axis_microvolt_per_K": {"a": {"300 K": [-548, -352, -171, -58], "600 K": [-489, -454, -265, -112], "900 K": [26, -384, -323, -152]}, "c": {"300 K": [-544, -347, -165, -42], "600 K": [-515, -435, -243, -75], "900 K": [33, -360, -284, -102]}}, "conductivity_over_relaxation_time_1e18_per_ohm_m_s": {"300 K": [0.05, 0.5, 4.9, 43], "600 K": [0.055, 0.46, 4.6, 41], "900 K": [0.36, 0.52, 4.3, 39]}, "conductivity_over_relaxation_time_by_axis_1e18_per_ohm_m_s": {"a": {"300 K": [0.063, 0.63, 6.1, 55], "600 K": [0.071, 0.59, 5.8, 54], "900 K": [0.47, 0.68, 5.5, 52]}, "c": {"300 K": [0.025, 0.24, 2.4, 17], "600 K": [0.024, 0.21, 2.0, 15], "900 K": [0.13, 0.21, 1.7, 13]}}, "undoped_seebeck_coefficient_microvolt_per_K": {"300 K": 398, "600 K": 172, "900 K": 98}, "undoped_seebeck_coefficient_with_scattering_by_density_of_states_microvolt_per_K": {"300 K": 853, "600 K": 434, "900 K": 291}, "undoped_seebeck_coefficient_by_axis_microvolt_per_K": {"a": {"300 K": 424, "600 K": 183, "900 K": 97}, "c": {"300 K": 209, "600 K": 96, "900 K": 108}}, "undoped_conductivity_over_relaxation_time_1e18_per_ohm_m_s": {"300 K": 9.7e-05, "600 K": 0.04, "900 K": 0.38}, "undoped_conductivity_over_relaxation_time_by_axis_1e18_per_ohm_m_s": {"a": {"300 K": 0.00013, "600 K": 0.053, "900 K": 0.5}, "c": {"300 K": 3.5e-05, "600 K": 0.015, "900 K": 0.14}}, "undoped_carriers_of_each_sign_per_cm3": {"300 K": 500000000000000.0, "600 K": 2.3e+17, "900 K": 2.5e+18}, "fermi_level_above_the_conduction_band_bottom_eV": {"300 K": [-0.1, -0.04, 0.04, 0.2], "600 K": [-0.26, -0.14, -0.01, 0.19], "900 K": [-0.36, -0.26, -0.08, 0.16]}, "conductivity_mass_in_electron_masses": {"300 K": [0.56, 0.56, 0.58, 0.66], "600 K": [0.61, 0.61, 0.62, 0.69], "900 K": [0.66, 0.66, 0.66, 0.72]}, "seebeck_mass_in_electron_masses": {"300 K": [1.5, 1.5, 1.6, 1.9], "600 K": [1.7, 1.7, 1.7, 2.0], "900 K": [1.8, 1.8, 1.8, 2.0]}, "highest_power_factor_over_relaxation_time_1e10_W_per_m_K2_s": {"300 K": 15, "600 K": 47, "900 K": 84}, "doping_at_that_power_factor_per_cm3": {"300 K": 3e+20, "600 K": 8e+20, "900 K": 1e+21}, "seebeck_coefficient_at_that_power_factor_microvolt_per_K": {"300 K": -110, "600 K": -119, "900 K": -146}, "gap_of_these_bands_eV": 0.52}, "ground_state": {"method": "r²SCAN+rVV10", "program": "dft", "energy_above_hull_meV_per_atom": 4, "magnetic_order": "none"}, "notes_on_the_results": {"notes": ["The bands are r²SCAN's, corrected by a fit to HSE06's own levels at 49 k-points. Near the edges the fit misses a point that is left out of it by about 2 meV, on average.", "The bands have a gap of 0.52 eV, against a gap of 0.15 eV in r²SCAN with spin–orbit coupling.", "Within 0.3 eV of their bottom, the conduction bands have minima at L (3 valleys). Valleys with a barrier of under 15 meV between them count as one.", "The undoped crystal's own electrons and holes change the coefficient by 10 μV/K or more up to 10¹⁸ per cm³ at 600 K and up to 10¹⁹ at 900 K, and the second set's often at heavier doping and lower temperature too. Those values, of which some even have their sign reversed, hang on the gap, and on giving electrons and holes the same relaxation time.", "The highest power factor is sought among the dopings of 10¹⁷ to 10²¹ per cm³ that give the coefficient the carriers' own sign, and leave the Fermi level within 0.5 eV of the gap. At 900 K it is still rising at one of those limits."]}, "run_times": {"this_property": ["r²SCAN single point, 2 runs (4 atoms): 6 s (144 k-points) and 7 s (450 k-points) on 4 vCPUs (AMD EPYC).", "r²SCAN single point with band energies, 3 runs (4 atoms, 288 k-points): from 6 s (bands at 15 k-points) to 11 s (bands at 174 k-points) on 4 vCPUs (AMD EPYC), summing to 24 s.", "r²SCAN+SOC single point with band energies, 3 runs (4 atoms, 240 k-points): from 8 s (bands at 56 k-points) to 11 s (bands at 116 k-points) on 16 vCPUs (AMD EPYC), summing to 27 s.", "r²SCAN+SOC single point with band energies, 3 runs (4 atoms, 240 k-points): from 11 s (bands at 12 k-points) to 16 s (bands at 32 k-points) on 4 vCPUs (AMD EPYC), summing to 41 s.", "Gaussian-process model of a hybrid's correction to the bands, 3 runs: 1 s each on 4 vCPUs (AMD EPYC), summing to 3 s.", "HSE06+SOC single point with band energies, 2 runs (4 atoms, 75 k-points, light settings): 53 s (bands at 16 k-points) and 66 s (bands at 21 k-points) on 16 vCPUs (AMD EPYC).", "BoltzTraP2, band interpolation and Boltzmann transport (4 atoms, 5 bands, 239 irreducible k-points): 7 s on 4 vCPUs (AMD EPYC).", "BoltzTraP2, band interpolation and search for valleys (4 atoms, 5 bands, 239 irreducible k-points): 5 s on 4 vCPUs (AMD EPYC).", "Together these used 45 vCPU-minutes."]}}